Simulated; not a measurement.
{"formula": "BaB2S3O13", "space_group": "Pnma", "property": "lattice thermal conductivity", "of": {"temperature_K": 300}, "method": {"name": "the phonons' Boltzmann equation with three-phonon, four-phonon and isotope scattering, and wave-like tunnelling between branches, on forces from r²SCAN", "program": "The DFT code, and phono3py 4.13, with our own scripts for the force constants, the four-phonon rates and the isotopes' scattering", "known_error": "In our test of r²SCAN near 300 K on 44 crystals that are bonded in three dimensions, it lay typically 13% above single crystals' measured values and 50% above polycrystals', and one in ten was off by a factor of 2. Our first tests had four-phonon rates from the quartic constants alone. With this record's method, on r²SCAN's or r²SCAN+rVV10's forces from the DFT code, 68 crystals' conductivities near 300 K lay a median of 12% above their measured values, and missed them by a factor of 1.3 on average. Most of those have no molecular ion."}, "notes": ["The crystal is taken as perfectly ordered, and any mixing of its elements on one kind of site, as in a solid solution, would usually lower the conductivity, and greatly if their masses differ widely.", "The conductivity is a mean over directions, for the perfect lattice as it is at 0 K, whether or not that survives to this temperature.", "The force constants were fitted to the forces in 36 randomly displaced supercells, with Born charges found by perturbation theory with r²SCAN.", "The strongest bonds set the cubic forces' share, which says little of a loosely held atom.", "The carriers' medians are weighted by the heat that each mode carries, and that of the free path needn't be the product of the other two. These medians follow whichever modes still carry the heat, so more scattering can raise them.", "The carriers' speed along a direction is only its part that way, and the figures that name no direction are of the mean.", "Branches are counted from the lowest at each wavevector.", "The phonons' mesh has 45 wavevectors, and a listed mode's share of the heat is that of all its equivalent wavevectors together. The modes nearest Γ also stand for the longer waves that the mesh misses, so their shares, and those of the lowest frequencies, depend on the mesh.", "Tunnelling between branches is in the conductivity, and is left out of the shares of the heat and of the medians.", "An element's sites are numbered in the order in which the structure lists them.", "Wavevectors q are in the reciprocal axes of the conventional cell.", "The remaining notes are on the crystal's structure and ground state.", "The gap in r²SCAN is typically 20 to 30% too narrow, by our tests."], "caution": "Some of these results are doubtful; see the notes after them.", "values": {"conductivity_W_per_m_K": 1.8, "conductivity_by_axis_W_per_m_K": {"a": 1.6, "b": 1.0, "c": 2.7}, "isotopically_pure_conductivity_W_per_m_K": 1.8, "conductivity_in_100_nm_grains_W_per_m_K": 1.5, "conductivity_by_axis_within_one_100_nm_grain_W_per_m_K": {"a": 1.2, "b": 0.85, "c": 2.5}, "frequency_below_which_heat_is_carried_in_100_nm_grains_cm-1": {"50%": 61, "90%": 576}, "percent_of_heat_by_the_lowest_three_branches_in_100_nm_grains": 33, "lattice_thermal_diffusivity_mm2_per_s": 0.93, "isochoric_heat_capacity_MJ_per_m3_K": 1.9, "heat_carriers": {"median_free_path_nm": 9.5, "median_speed_km_per_s": 2.1, "median_lifetime_ps": 4.2, "percent_of_heat_capacity_that_carries_half_the_heat": 1.5}, "heat_carriers_along_the_best_direction": {"median_speed_km_per_s": 1.8, "median_lifetime_ps": 2.8, "percent_of_heat_capacity_that_carries_half_the_heat": 2.8}, "heat_carriers_along_the_worst_direction": {"median_speed_km_per_s": 1.7, "median_lifetime_ps": 5.1, "percent_of_heat_capacity_that_carries_half_the_heat": 0.41}, "frequency_below_which_heat_is_carried_cm-1": {"50%": 53, "90%": 416}, "percent_of_heat_by_frequency_cm-1": {"0 to 100": 72, "100 to 200": 6, "200 to 300": 6, "300 to 400": 4, "400 to 500": 3, "500 to 600": 3, "600 to 700": 3, "over 700": 3}, "percent_of_heat_by_branch": {"1": 20, "2": 12, "3": 7, "4": 9, "5": 2, "6": 2, "7 to 228": 47}, "modes_that_carry_the_most_heat": [{"branch": 3, "at": "q = (1/3, 1/3, 0)", "equivalent_wavevectors": 4, "frequency_cm-1": 38, "speed_km_per_s": 3.2, "lifetime_ps": 11, "percent_of_heat": 3.8}, {"branch": 4, "at": "q = (1/3, 0, 0)", "equivalent_wavevectors": 2, "frequency_cm-1": 31, "speed_km_per_s": 4.4, "lifetime_ps": 15, "percent_of_heat": 3.6}, {"branch": 1, "at": "q = (1/3, 0, 1/5)", "equivalent_wavevectors": 4, "frequency_cm-1": 37, "speed_km_per_s": 2.6, "lifetime_ps": 8.4, "percent_of_heat": 3.4}, {"branch": 2, "at": "q = (1/3, 1/3, 0)", "equivalent_wavevectors": 4, "frequency_cm-1": 33, "speed_km_per_s": 2.9, "lifetime_ps": 12, "percent_of_heat": 3.2}, {"branch": 1, "at": "q = (1/3, 1/3, 0)", "equivalent_wavevectors": 4, "frequency_cm-1": 28, "speed_km_per_s": 2.7, "lifetime_ps": 13, "percent_of_heat": 3.2}, {"branch": 1, "at": "q = (0, 0, 1/5)", "equivalent_wavevectors": 2, "frequency_cm-1": 35, "speed_km_per_s": 2.8, "lifetime_ps": 11, "percent_of_heat": 3.0}, {"branch": 1, "at": "q = (1/3, 0, 0)", "equivalent_wavevectors": 2, "frequency_cm-1": 13, "speed_km_per_s": 2.0, "lifetime_ps": 57, "percent_of_heat": 2.9}, {"branch": 1, "at": "q = (1/3, 1/3, 1/5)", "equivalent_wavevectors": 8, "frequency_cm-1": 50, "speed_km_per_s": 2.5, "lifetime_ps": 5.0, "percent_of_heat": 2.8}], "heat_capacity_weighted_anharmonic_linewidth_percent_of_frequency": 1.8, "cubic_forces_at_classical_thermal_displacements_percent_of_harmonic": 13, "four_phonon_percent_of_heat_carrying_phonons_scattering": 8, "tunnelling_percent_of_conductivity": 13}, "structure": {"cell": {"a": 17.283, "b": 12.519, "c": 4.438}, "sites": [["Ba", "4c", 0.2166, 0.25, 0.0256], ["B", "8d", 0.0816, 0.6502, 0.5624], ["S", "4c", 0.0449, 0.25, 0.6381], ["S", "8d", 0.1497, 0.564, 0.0566], ["O", "4c", 0.0473, 0.25, 0.96], ["O", "4c", 0.1218, 0.25, 0.5081], ["O", "4c", 0.3813, 0.25, 0.0319], ["O", "8d", 0.0013, 0.1526, 0.5199], ["O", "8d", 0.0808, 0.6067, 0.8793], ["O", "8d", 0.1215, 0.5654, 0.3826], ["O", "8d", 0.165, 0.0453, 0.9824], ["O", "8d", 0.2152, 0.6356, 0.0225]], "relaxed_in": "r²SCAN", "starting_structure": "a calculated one from the Materials Project"}, "ground_state": {"method": "r²SCAN", "program": "dft", "energy_above_hull_meV_per_atom": 0, "magnetic_order": "none"}, "notes_on_the_results": {"notes": ["The isotopes' scattering is by Tamura's formula, with each atom's density of modes from our own sum over 4,385 wavevectors, in place of phono3py's widths.", "The four-phonon rates are our own sum of the golden rule. Beside the quartic constants, their amplitude has the cubic ones in second order, which cancel much of the quartic term where stiff bonds swing.", "Resonances, which the three-phonon rates already count, are subtracted from the four-phonon ones, and a rate that then falls below zero is set to zero.", "The conductivity may not be converged, since the mesh of phonons has only 45 wavevectors.", "The value along c is rough, since in the relaxation-time approximation it changes by 30% between a coarser mesh of phonons and this one.", "The conductivity would be 8% higher without four-phonon scattering, and unchanged in the relaxation-time approximation.", "Our own correction for the longest sound waves, which phono3py's mesh samples poorly, gives 12% of the conductivity.", "The grains' walls are taken to scatter every phonon. The conductivity in grains includes 0.23 W/(m K) of tunnelling, which was calculated again with the walls' scattering added to the modes' widths. The values by axis within one grain include tunnelling.", "Tunnelling isn't calculated again for the mean values without four-phonon scattering and with one isotope of each element, but is held at 0.23 W/(m K).", "By the fitted force constants, the lowest optical mode at Γ is 33 cm⁻¹, moving the atoms mostly along b, with 41% of its kinetic energy on O, 36% on Ba and 18% on S (18% on S2); and the lowest mode of the waves that double the cell, at q = (1/2, 0, 0), is 20 cm⁻¹, moving the atoms mostly along b, with 44% of its kinetic energy on O, 31% on Ba and 20% on S (15% on S2). Under 40 cm⁻¹ the fit can be off by tens of cm⁻¹, and can hide a weak instability. A mode can be low because its atoms are heavy, so these shares needn't show which atom is held most loosely.", "In its harmonic spectrum, by frozen waves, a mode at Γ or on the zone's boundary is too soft, beside the calculation's noise, to be sure of its frequency or that it's real."]}, "run_times": {"this_property": ["Drawing of randomly displaced supercells: 8 s on 4 vCPUs (AMD EPYC).", "r²SCAN single point, 40 runs: from 12 s (228 atoms, 1 k-point) to 65 s (380 atoms, 2 k-points) on 16 vCPUs (AMD EPYC), summing to 22 min.", "r²SCAN DFPT permittivity and Born charges with their ground state (76 atoms, 12 k-points, further k-points of its own for the field's response): 63 s on 16 vCPUs (AMD EPYC).", "phono3py and our own script, phonon Boltzmann transport with three-phonon scattering and randomly sampled four-phonon processes, after a fit of force constants to given forces (76 atoms, 45 three-phonon q-points): 42 min on 16 vCPUs (AMD EPYC).", "Together these used 17 vCPU-hours."]}}